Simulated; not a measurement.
{"formula": "BaCuF4", "space_group": "I4/mcm", "property": "electric field gradients and quadrupole couplings", "method": {"name": "r²SCAN+U (U = 3 eV on Cu)", "program": "dft", "known_error": "In our tests on 74 crystals, none a known magnet or with a U, 83 quadrupole couplings lay typically 10% from the measured ones, but small ones can be far off, and in four salts with nearly degenerate d orbitals Fe's Mössbauer splittings were mostly 1.6 to 3 times too large."}, "notes": ["The gradients are for atoms at rest. Vzz is the tensor's principal value of largest size. A coupling is the size of eQVzz/h, for the isotope's tabulated quadrupole moment Q (Stone, IAEA, INDC(NDS)-0833, 2021).", "The gradients are those of the magnetic state, whose order, uneven filling of the orbitals or slight distortion can give a site a gradient or an asymmetry that the structure's symmetry forbids. Where it makes a site's atoms differ, the largest is given. An NQR line leaves out the hyperfine field of that order, which would split it.", "The remaining notes are on the crystal's structure and ground state.", "In our tests on five chlorides and bromides, the gap in r²SCAN with a U was up to 1.5 eV too narrow. We have tested no fluoride, whose gap may be several eV too narrow.", "r²SCAN+U can choose the wrong magnetic order, or give one to a crystal that really has none."], "caution": "The crystal's structure or ground state is in some doubt; see the notes after the results.", "values": {"sites": {"Ba": {"Vzz_1e21_V_per_m2": 4.93, "asymmetry": 0.0, "isotope": "137Ba", "quadrupole_coupling_size_MHz": 28.1, "highest_NQR_line_MHz": 14.1}, "Cu": {"Vzz_1e21_V_per_m2": -13.8, "asymmetry": 0.04, "Vzz_axis": "at right angles to c", "isotope": "63Cu", "quadrupole_coupling_size_MHz": 73.6, "highest_NQR_line_MHz": 36.8}, "F": {"Vzz_1e21_V_per_m2": 8.73, "asymmetry": 0.3}}}, "structure": {"cell": {"a": 5.977, "c": 10.983}, "sites": [["Ba", "4a", 0, 0, 0.25], ["Cu", "4d", 0, 0.5, 0], ["F", "16l", 0.1604, 0.6604, 0.1199]], "relaxed_in": "r²SCAN+U (U = 3 eV on Cu)", "starting_structure": "a calculated one from the Alexandria database"}, "ground_state": {"method": "r²SCAN+U", "program": "dft", "energy_above_hull_meV_per_atom": 28, "magnetic_order": "antiferromagnetic", "kind_of_order_is_decided_in_this_method": false}, "notes_on_the_results": {"notes": ["Among the atoms of Cu, Vzz lies along 2 different directions.", "By Löwdin's projections, Cu's d orbitals hold 9.17 electrons, and dxy + dx²−y² − (dxz + dyz)/2 − dz² is −0.73, with z along the axis of Vzz. These counts move charge from anions to cations, so they compare only between sites with like neighbours, and to about 0.03 electron. A positive imbalance makes Vzz more positive, but uneven p orbitals, which aren't counted, often outweigh it.", "The remaining notes are on the crystal's structure and ground state.", "The crystal lies 28 meV per atom above another structure of this formula, a measured one (COD 1534092) in space group Cmc2_1.", "The magnetic order is undecided, since the lowest states are too close to rank with confidence.", "The gap depends on the order: in r²SCAN+U and on the same k-points, another state, with a net moment of 1.0 μB per formula unit, has a gap that is 0.13 eV narrower.", "The electrons with a U may settle in several states, and this is the lowest that a search found in this cell."]}, "run_times": {"this_property": ["r²SCAN+U single point with electric field gradients (24 atoms, 100 k-points, spin-polarised): 29 s on 16 vCPUs (AMD EPYC).", "r²SCAN+U single point (24 atoms, 100 k-points, spin-polarised): 28 s on 16 vCPUs (AMD EPYC).", "Together these used 15 vCPU-minutes."]}}